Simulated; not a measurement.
{"formula": "LiClO2", "space_group": "P4_2/ncm", "property": "lattice thermal conductivity", "of": {"temperature_K": 600}, "method": {"name": "the phonons' Boltzmann equation with three-phonon, four-phonon and isotope scattering, and wave-like tunnelling between branches, on forces from r²SCAN+rVV10", "program": "The DFT code, phono3py 4.13 and FourPhonon 1.3, with our own scripts for the force constants", "known_error": "In our tests near 300 K, some in PBEsol, crystals that were too anharmonic for this method or had imaginary modes came out at 0.3 to 4 times the measured value."}, "notes": ["Wavevectors q are in the reciprocal axes of the conventional cell.", "The remaining notes are on the crystal's structure and ground state.", "The gap in r²SCAN+rVV10 is typically 20 to 30% too narrow, by our tests."], "caution": "Some of these results are doubtful; see the notes after them.", "structure": {"origin_choice": 2, "cell": {"a": 4.737, "c": 9.741}, "sites": [["Li", "4b", 0.75, 0.25, 0.75], ["Cl", "4e", 0.25, 0.25, 0.0624], ["O", "8i", 0.0575, 0.0575, 0.1564]], "relaxed_in": "r²SCAN+rVV10", "starting_structure": "a measured one from the Crystallography Open Database"}, "values": {"conductivity_W_per_m_K": null}, "ground_state": {"method": "r²SCAN+rVV10", "program": "dft", "energy_above_hull_meV_per_atom": 251, "magnetic_order": "none"}, "notes_on_the_results": {"notes": ["The conductivity isn't settled, since in displacements as large as thermal motion's at 600 K the cubic forces are 32.5% of the harmonic ones, and we trust force constants of the lattice at rest only up to 30%. The fitted force constants give no imaginary phonon.", "Its phonons' widths are on average 12.3% of their frequencies, where we trust this perturbation theory only up to 8%. Without four-phonon scattering, whose calculated rates are unsure once they are so high, the mean width would be 6.2%. Much of the heat would pass by tunnelling between modes, which this method overestimates in a crystal of weakly bound layers, chains or molecules. The solution itself came to 1.28 W/(m K), as a mean over directions. That and the figures below may be far off, and count as no values. In our tests, crystals that were too anharmonic mostly came out at 0.4 to 0.9 times their measured conductivities, but CuI at 4 times. The force constants were fitted to the forces in 68 randomly displaced supercells, with Born charges found by perturbation theory with r²SCAN.", "By direction, the solution came to 1.55 W/(m K) in the plane of a and b, and 0.73 along c. The lowest isn't settled, since much of it is tunnelling between modes, which this method overestimates across weakly bound layers or chains.", "The heat capacity is 2.78 MJ/(m³ K). In displacements as large as classical thermal motion's, the cubic forces are 33% of the harmonic ones. The strongest bonds set that figure, which says little of a loosely held atom. Over all the modes, most of which carry little heat, the phonons' widths are on average 12.3% of their frequencies, and would be 6.2% without four-phonon scattering. Four-phonon collisions make 34% of the scattering of those that carry the heat.", "Half of the heat is carried by phonons below 69 cm⁻¹, and nine tenths below 276, in a spectrum that reaches 863 and whose widest gap runs from 556 to 801. Half is carried by free paths of over 1.4 nm, in modes that hold 4.0% of the heat capacity. Half is carried by phonons that are faster than 2.3 km/s, and half by those that live longer than 0.63 ps. These medians follow whichever modes still carry the heat, so more scattering can raise them.", "By frequency, in steps of 50 cm⁻¹ from zero, the shares of the heat are 30, 31, 7, 9, 9, 6, 1, 0 and 2%, with 4% above 450. By branch, counted from the lowest at each wavevector, the first 6 carry 17, 19, 13, 5, 5 and 4%, and the other 42 together 37%.", "These are the 8 modes with the largest shares of the heat on this mesh of 405 wavevectors, each with its number of equivalent wavevectors, its frequency, speed and lifetime, and their joint share: branch 2 at q = (1/9, 0, 0), ×4, 27 cm⁻¹, 3.4 km/s, 4.2 ps, 3.1%; branch 3 at q = (1/9, 0, 0), ×4, 31 cm⁻¹, 3.9 km/s, 2.4 ps, 2.5%; branch 2 at q = (1/9, 1/9, 1/5), ×8, 24 cm⁻¹, 2.3 km/s, 3.1 ps, 1.9%; branch 3 at q = (1/9, 1/9, 0), ×4, 54 cm⁻¹, 4.4 km/s, 1.7 ps, 1.8%; branch 3 at q = (1/9, 0, 1/5), ×8, 36 cm⁻¹, 3.6 km/s, 1.1 ps, 1.7%; branch 2 at q = (1/9, 1/9, 0), ×4, 19 cm⁻¹, 3.0 km/s, 3.2 ps, 1.7%; branch 2 at q = (2/9, 1/9, 1/5), ×16, 41 cm⁻¹, 2.8 km/s, 1.1 ps, 1.7%; branch 2 at q = (2/9, 1/9, 0), ×8, 37 cm⁻¹, 3.5 km/s, 1.6 ps, 1.6%. The modes nearest Γ also stand for the longer waves that the mesh misses, so their shares, and those of the lowest frequencies, depend on the mesh. The four-phonon rates are sampled at random, so the lifetime and share of a mode that is scattered mostly that way can be far off.", "It would be 42% higher without four-phonon scattering, the same with one isotope of each element, and 5% lower by relaxation times, which treat every collision as resisting the flow. Tunnelling between modes gives 52% of it, or 0.66 W/(m K), which is left out of the shares of the heat above. Our own correction for the longest sound waves, which phono3py's mesh samples poorly, gives 4% of the conductivity. In grains of 100 nm, whose walls scatter every phonon, it is 1.26 W/(m K), or 98% as much. That includes 0.66 W/(m K) of tunnelling, which was calculated again with the walls' scattering added to the modes' widths. Of the heat in those grains, tunnelling aside, half is carried below 73 cm⁻¹ and nine tenths below 277, and the lowest three branches carry 48%. Tunnelling isn't calculated again for the mean values without four-phonon scattering and with one isotope of each element, but is held at 0.66 W/(m K).", "By the fitted force constants, the lowest optical mode at Γ is 68 cm⁻¹, moving the atoms mostly perpendicular to c, with 59% of its kinetic energy on O, 25% on Cl and 16% on Li; and the lowest mode of the waves that double the cell, at Z, is 3 cm⁻¹, moving the atoms mostly perpendicular to c, with 53% of its kinetic energy on O, 35% on Cl and 12% on Li. Under 40 cm⁻¹ the fit can be off by tens of cm⁻¹, and can hide a weak instability. A mode can be low because its atoms are heavy, so these shares needn't show which atom is held most loosely.", "At 600 K its phonons are strongly damped. Heat then also shifts their frequencies, which is left out, and can change the value by a third or more.", "Its harmonic spectrum, by frozen waves, leaves it unsettled whether any mode is imaginary. The lowest came out at 11i cm⁻¹ at Z."]}, "run_times": {"this_property": ["Drawing of randomly displaced supercells: 1 s on 4 vCPUs (AMD EPYC).", "r²SCAN+rVV10 single point, 72 runs: from 4 s (64 atoms, 4 k-points) to 20 s (80 atoms, 2×2×2 k-mesh) on 16 vCPUs, summing to 11 min.", "r²SCAN DFPT permittivity and Born charges with their ground state (16 atoms, 64 k-points, further k-points of its own for the field's response): 13 s on 16 vCPUs (Intel Xeon).", "phono3py and FourPhonon, phonon Boltzmann transport with three-phonon scattering and randomly sampled four-phonon processes, after a fit of force constants to given forces (16 atoms, 405 three-phonon q-points): 1.8 min on 16 vCPUs (AMD EPYC).", "Together these used 3.6 vCPU-hours."]}}